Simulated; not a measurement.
{"property": "adsorption energy", "adsorbate": "O", "adsorbate_name": "oxygen atom", "adsorbate_formula": "O", "surface": "bare Ag(111)", "series": ["Adsorption of single atoms on bare Ag(111), changing the element", "Adsorption of OHx on bare Ag(111), changing the number of H", "Adsorption of O on the close-packed faces of bare metals, changing the metal"], "definition": "The energy of the slab with one adsorbate, less those of the relaxed clean slab and the free adsorbate, so that a negative one means binding. It has no zero-point, thermal or spin–orbit term.", "method": "Plane-wave PAW DFT, with a dipole correction and Gaussian smearing of 0.2 eV, extrapolated to none. r²SCAN+rVV10 relaxed the slabs at a cutoff of 570 eV with a shifted 2×2 mesh, and their energies are single points with a shifted 4×4 mesh. rev-vdW-DF2, vdW-DF2 and RPBE each relaxed the lowest structure and its references again, with no search of its own (so a looser form may be lower in it) and with the slab scaled to its own lattice, at 510 eV (570 for vdW-DF2). The free adsorbate is in a box, at Γ with 0.01 eV of smearing. The DFT code's cutoffs are the middle of a smooth edge, and its single points have its search for lower electronic states. The slab's runs have no spin, and that with the adsorbate was tested for a magnetic state.", "slab": "The slab was cut from the bulk crystal, with 4 atomic layers. The lowest 2 are held at the bulk's places. Its cell has 64 Ag, and one adsorbate on one side, which is 0.87 per nm².", "search": "The learned potential PET-MAD with D3 and another learned potential proposed poses from 128 starts and 8 further moves. DFT took a few steps in 2 trials, and went on to relax 2. The search didn't look for reactions with the surface or for sites beneath it, which may lie lower. Starts were put in contact, so a barrier may lie between the gas and a structure here.", "known_errors": "Against 21 measured energies of atoms, CH₃, CO and NO on late transition metals, most at a higher coverage than ours, r²SCAN+rVV10 failed our check. It missed them by 0.55 eV on average (23% of their mean), always binding too strongly, and changes between like cases by 0.14 eV (38%). The other methods' errors in the energies were 20% in rev-vdW-DF2, 8% in vdW-DF2 and 8% in RPBE. For CO and NO alone r²SCAN+rVV10's error was 51%, and it put CO on another site on 4 of 5 metals where it is measured on top. Against the RPA on its own structures, on Cu, Ru, Mo and TiN, r²SCAN+rVV10 bound molecules more strongly by 0.42 eV on average (44%, in 38 cases), and atoms and radicals by 0.45 eV (12%, in 17). rev-vdW-DF2 did so by 21% and 13%. In 70 random cases, two searches that were at least as thorough as this one differed by over 0.05 eV in five (by up to 1.2 eV, or about 50%), and in a sixth only one of them found a minimum with the molecule whole. So a lower structure is missed in a few per cent or more. In 25 cases, 1.3 to 2 times the area moved the energy by 0.02 eV on average (1%), and 0.19 at most. On ten metallic faces two more held layers moved CO's and O's energies by 0.06 eV on average (2%), and by 0.13 at most.", "adsorption_energy_eV": {"r²SCAN+rVV10": -3.47, "rev-vdW-DF2": -3.65, "vdW-DF2": -3.4, "RPBE": -3.14}, "agreement": "The 4 functionals agree on the sign. They span 0.51 eV, or 15% of r²SCAN+rVV10's value.", "the_same_from_half_of_O2_eV": {"r²SCAN+rVV10": -0.64, "rev-vdW-DF2": -0.56, "vdW-DF2": -0.7, "RPBE": -0.24}, "in_r²SCAN+rVV10": {"geometry": {"about": "A bond here is a distance within 0.4 Å of the sum of two covalent radii, or 0.3 Å with H.", "binding": "It is bonded to 3 Ag of the surface, in a hollow with no atom of the next layer beneath it.", "bonds_to_the_surface": {"adsorbate O to surface Ag": {"ang": [2.12, 2.12, 2.13], "bond_index_ICOBI": [0.3, 0.3, 0.29]}}, "height_of_its_lowest_O_over_the_outermost_Ag_ang": 1.21, "largest_move_in_the_slab_but_for_H_ang": {"Ag": 0.13}, "shortest_distance_to_its_periodic_images_ang": 11.53}, "parts_of_the_energy_eV": {"straining_the_slab": 0.12, "joining_the_two_in_those_shapes": -3.59}, "rVV10's_term_within_the_whole_eV": -0.11, "bader_charges_e": {"net_on_the_adsorbate's_atoms": -0.94, "at_its_closest_bonds_before_and_after": {"surface Ag": [-0.02, 0.21]}}, "work_function_clean_and_covered_eV": [4.51, 4.81], "d_band_centre_of_the_clean_site_from_the_fermi_level_eV": {"Ag": -4.39}, "moments_muB": {"free_adsorbate": 2.0, "clean_slab": 0.0, "slab_with_the_adsorbate": 0.0, "of_which_on_the_adsorbate_by_hirshfeld": 0.0}, "vibrations": {"about": "Harmonic and unscaled. The slab is fixed. Modes against the surface are rough, and those under 100 cm⁻¹ aren't listed.", "adsorbed_per_cm": [374, 333, 320], "change_of_zero_point_energy_on_adsorption_eV": 0.06}, "other_relaxed_structures": [{"binding": "It is bonded to 3 Ag of the surface, in a hollow with an atom of the next layer beneath it.", "closest_bonds": ["adsorbate O to surface Ag, 2.12 Å", "adsorbate O to surface Ag, 2.12 Å"], "energy_from_the_same_zero_eV": -3.35}], "structure": {"about": "In Å, from the slab's nearest atom, with z along the outward normal.", "cell_ang": [[11.53, 0.0, 0.0], [-5.765, 9.985, 0.0], [0.0, 0.0, 24.0]], "adsorbate": ["O 0.03 1.77 1.17"], "nearest_atoms_of_the_slab": ["Ag 0.00 0.00 0.00", "Ag 1.54 2.68 0.00", "Ag -1.52 2.66 0.02", "Ag 2.92 0.10 -0.07", "Ag -2.90 0.10 -0.06", "Ag 0.01 5.14 -0.06", "Ag 1.45 0.95 -2.37", "Ag -1.42 0.95 -2.36", "Ag 0.02 3.43 -2.36", "Ag 1.46 -2.41 -0.06"]}}, "as_the_other_functionals_relaxed_it": {"rev-vdW-DF2": {"lattice_longer_by_percent": 0.8, "bond_from_its_O_to_Ag_ang": 2.13}, "vdW-DF2": {"lattice_longer_by_percent": 6.2, "bond_from_its_O_to_Ag_ang": 2.18}, "RPBE": {"lattice_longer_by_percent": 3.3, "bond_from_its_O_to_Ag_ang": 2.16}}, "orbital_levels_from_the_vacuum_eV": {"about": "An empty level within 1.2 eV of the vacuum is left out.", "r²SCAN+rVV10": {"free_adsorbate": {"highest_filled": -7.89, "lowest_empty": -5.43}}}, "runs_below": "They are those on the slab with its adsorbate, and any that ran out of memory. The references' had like inputs, and are left out with their warnings. The first steps were stopped after six on purpose, which the DFT code can call a failure.", "run_times": ["relaxations with a learned potential, and not DFT (65 atoms): 5 s on one shared H100.", "search for poses with the learned potential PET-MAD-S 1.6.0 and D3 (65 atoms): 184 s on 16 vCPUs (Intel Xeon).", "r²SCAN+rVV10 first steps from several poses in the DFT code (65 atoms): 278 s on 8 vCPUs (AMD EPYC).", "r²SCAN+rVV10 forces at displaced structures, for vibrations, in the DFT code (65 atoms): 543 s on 8 vCPUs (AMD EPYC).", "r²SCAN+rVV10 single point (65 atoms): 724 s on 32 vCPUs (AMD EPYC).", "r²SCAN+rVV10 single point (65 atoms): 379 s on 16 vCPUs (AMD EPYC).", "rev-vdW-DF2 relaxation (65 atoms): 125 s on 8 vCPUs (AMD EPYC).", "rev-vdW-DF2 single point (65 atoms): 88 s on 16 vCPUs (AMD EPYC).", "vdW-DF2 relaxation (65 atoms): 182 s on 8 vCPUs (AMD EPYC).", "vdW-DF2 single point (65 atoms): 116 s on 16 vCPUs (AMD EPYC).", "RPBE relaxation (65 atoms): 70 s on 8 vCPUs (AMD EPYC).", "RPBE single point (65 atoms): 108 s on 16 vCPUs (AMD EPYC)."]}